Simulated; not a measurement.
{"title": "A matched pair for the selective deposition of Ru: Ru(PhEt)(Et-chd), with aniline as the inhibitor, on Ru(0001) and on SiO₂", "precursor": "Ru(PhEt)(Et-chd) [(1-ethyl-1,4-cyclohexadiene)(ethylbenzene)ruthenium]", "inhibitor": "aniline", "co-reactant": "H₂ [hydrogen]", "series": ["Selective deposition: each precursor, after aniline, on two surfaces. The first is bare Ru(0001), and the second is amorphous SiO₂ with 4.1 OH per nm²", "Selective deposition: Ru(PhEt)(Et-chd) [(1-ethyl-1,4-cyclohexadiene)(ethylbenzene)ruthenium], after each inhibitor, on two surfaces. The first is bare Ru(0001), and the second is amorphous SiO₂ with 4.1 OH per nm²"], "method": "Plane-wave PAW DFT, on periodic slabs. Learned potentials quenched any glass and proposed the poses and paths, and r²SCAN+rVV10 refined the lowest, so it gives the structures, bond lengths and charges. The other functionals' energies are single points on those structures, with hybrids only where the slab has a gap. A lower pose or path may exist, and only a few sorts of first reaction were searched. On a layer those were up to three sorts at what is left of the surface, and one attack on the inhibitor.", "known_errors": "Such calculations failed our test of whether they predict a measured selectivity. A kinetic rule, which we fixed beforehand, turned their energies into a call of growth on one surface, on the other, or with no selectivity. It was right for 22 of 50 published cases (44%), where always saying “no selectivity” is right for 25. Of the 25 selective cases it got 6 and had 3 backwards, and it called 9 of the other 25 selective. Where all the functionals agreed it was right for 19 of 38. On 24 further cases it got 11, as does that same guess. This tests the slabs, the energies and that rule together, and says nothing of any one energy's accuracy. The simpler comparisons of rates that are given here weren't tested themselves, and neither they nor the methods' agreement should be read as a forecast of whether or where a film grows. Each surface is one small, ideal patch, which is taken to stay as it is. A rate is that of the most reactive site that was found, however scarce, so a face with few such sites can seem as reactive as one with many. Steps, grain boundaries, dirt, later reactions, the precursor's decomposition in the gas and the growth of nuclei are left out, so a ratio of first steps' rates isn't a film's selectivity. This method's transition states missed our check against measurements: r²SCAN+rVV10 put 18 of 19, mostly of small molecules on silicon and metals, lower against the gas than experiments do, and was off by 0.38 eV on average (76% of their mean size, or 3.7 decades in a rate at 250 °C), and rev-vdW-DF2 by 0.30 eV (59%). A second check judged r²SCAN+rVV10's mean errors by pass marks that we fixed beforehand. Its measurements are mostly of small molecules, and its desorptions mostly of weakly bound ones, near 200 K. The 55 free-energy barriers to desorption from metals were 22% off, mostly too high, which passes, but is no better than guessing one value for all (rev-vdW-DF2 was 30% off, mostly too low, and misses). Without Au and Ag r²SCAN+rVV10's error is 32%, which would miss. The 31 on bare oxides and graphite were 18% off, which passes (rev-vdW-DF2 was 29% off, and misses). The 20 prefactors of desorption were 1.5 decades off, mostly too high, which only just passes, but is no better than guessing one value for all. The 16 free-energy barriers to a first reaction on metals were 26% off, mostly too low, which misses (rev-vdW-DF2 was 26% off, mostly too low, and misses). The 14 free-energy barriers to a layer's decomposition on metals were 51% off, mostly too high, which misses, and is no better than guessing one value for all (rev-vdW-DF2 was 50% off, and misses). The worst was four times too high, in a perfect layer that left its fragments no free site, and 3 more layers gave no value. The 10 chances that a precursor reacts at a collision were 4.2 decades off, too high in 8, which misses, and is no better than guessing one value for all (rev-vdW-DF2 was 4.0 decades off, too high in 8, and misses). About half of those references are our estimates from the dose that saturates a face, whereas the calculation is for its best site. The 12 chances that H₂ or CH₄ reacts at a collision with a metal were 1.6 decades off, too high in 12, which passes (rev-vdW-DF2 was 1.0 decades off, too high in 10, and passes). The 43 full layers' densities were 27% off, which misses. On metals the outcome was right for 42 of 43 molecules that react on heating, and 18 of 27 that leave whole, which misses. Another 5 of its slowest cases hadn't ended. No rate was checked for a precursor of Mo, Ru or Hf, on a native oxide, or for any precursor on a layer. The SiO₂ slab isn't in its lowest form. The values here count from the slab as it was prepared, unless they say otherwise.", "definitions": "Energies are electronic ones, in eV, with no zero-point term. A binding energy, a top and a reaction energy count from the surface and the molecule apart, and are negative where they lie lower. A reaction's top is its highest saddle, or what stands in for one, and its products may lie higher still. Its barrier is that top above the whole molecule's bound state, as it's given. No barrier was searched between that state and the gas or a path's start, so the desorption barrier is taken as the binding's size. A reaction's values are those of the site where its path was followed, and its product may lie lower at another. A table of the fastest reaction's rates takes each method's own fastest at each temperature. But on a layer each reaction's way in from the gas was followed too, and gives the top where it's the harder step. A layer's loss counts from the intact layer, with any co-reactant apart. It's that of one of the better-held molecules, so a weaker one may go sooner, and the last ones later. A method that has no value for it is given r²SCAN+rVV10's in the fates. Those and the uptakes are a freshly dosed layer's, before any co-reactant. A star marks what is bound to the surface, and ·H a molecule or ligand that has taken up a hydrogen.", "rates": {"about": "Rates are by transition-state theory, from each named method's energies on r²SCAN+rVV10's structures, with a value for each temperature. The spread is the range of the methods' logarithms. rev-vdW-DF2 and optB88-vdW are close kin, so their agreement shows little. Gases are ideal, with their translation, rigid rotation, symmetry number and spin. Calculated vibrations are r²SCAN+rVV10's harmonic ones, of the whole molecule and of the surface's light atoms that it engages. A small imaginary one counts as real, and any under 50 cm⁻¹ is raised to that. Vibrations from the clean face are r²SCAN+rVV10's harmonic ones for the same sort of state without the inhibitor, so they leave out any entropy that crowding takes. Estimated vibrations come from a rule of ours, which turns a gas's rigid motions into soft vibrations and is fitted to calculated ones, so their prefactors are only typical ones. On 919 calculated states, most of them outside that fit, it misses the free energy's thermal part by 12% on average (about 13-fold in a rate at 280 °C), and by far more with bulky ligands, so it's shifted to match a like calculated state where there is one. For a bulky precursor that is bonded or reacting on an insulator's layer, that shift instead comes from fits of ours to how tightly its structure is held, made on about 4,000 calculated states. With each face left out in turn, they miss those states' thermal part by 5% on average (about threefold in a rate at 250 °C). They're less sure in the most crowded states, and at a top that is no saddle. On a conductor's layer the same fits are used, and are less sure, since they were made on insulators. They're corrected there by half of their mean miss on the clean face, for that precursor or else for others. Every site is taken to cover 0.2 nm², to match the calculated one, to ignore its neighbours and to trap each molecule that strikes it while it's empty. Desorption follows from that by detailed balance. “At once” marks a constant over kT/h, about 10¹³ s⁻¹, where this theory fails and no spread is given. A reaction's rate is how fast an unreacted site is converted for good, if that were its only reaction. A product can fall back until its by-product leaves, or until a further step uses it up, which is assumed to take a second. Only the time that a site spends unreacted is counted, so a rate can exceed that step's. A layer's group that leaves as a molecule counts as lost only once it's in the gas. An H atom that splits off an arriving molecule on a metal is assumed not to return. The rate includes the wait for a molecule, so it can't exceed the collisions, and methods that all reach that limit may still differ on the barrier. Tunnelling, other conformers and a weakly bound molecule's free gliding are left out, so the spread isn't the whole error. These are single steps on an ideal face, and not rates of growth.", "celsius": [150, 250, 350], "pressures_Pa": {"precursor": 10, "inhibitor": 100, "co-reactant": 100}}, "surfaces": {"Ru(0001)": {"is": "bare Ru(0001)", "work_function_eV": {"r²SCAN+rVV10": 5.15}}, "SiO₂": {"is": "amorphous SiO₂ with 4.1 OH per nm²", "note": "This is one patch of 1.5 nm² of one glass, whose sites differ from each other and from other patches'. It has strained small rings, and hollows about 5 Å deep.", "its_form_here": "These are the values of another form of the surface, 0.02 eV below the prepared one in r²SCAN+rVV10, to which it relaxed once a molecule was taken off.", "slab's_band_edges_from_the_vacuum_eV": {"r²SCAN+rVV10": {"highest_filled": -7.92, "lowest_empty": -1.73}, "HSE06-D3(BJ)": {"highest_filled": -8.86, "lowest_empty": -1.54}}}}, "precursor_on_the_clean_surfaces": {"Ru(0001)": {"cell": "1.01 nm², 64 atoms before the gas, 3×3 k-points and 510 eV", "doubts": ["Some of these results are doubtful; see the notes after them."], "whole_molecule": {"shortest_distances_Å": {"its Ru to the face's Ru": 2.38, "its C to the face's Ru": 2.14}, "its_most_stretched_bond": "Ru–C, by 91%", "bader_charge_of_the_bound_molecule_e": -0.54, "binding_energy_eV": {"r²SCAN+rVV10": -3.4, "rev-vdW-DF2": -2.82, "optB88-vdW": -2.79, "spread": "0.61 eV (18%)"}, "vibrations": "calculated", "desorption": {"log10_prefactor_per_second_at_250_C": 18.6, "log10_rate_constant_per_second": {"r²SCAN+rVV10": [-23.3, -15.2, -9.8], "rev-vdW-DF2": [-16.3, -9.6, -5.1], "optB88-vdW": [-16.0, -9.3, -4.9], "spread": [7.3, 5.9, 4.9]}}}, "fastest_reaction_by_r²SCAN+rVV10_at_250_C": {"equation": "Ru(PhEt)(Et-chd) → Ru(PhEt)* + Et-chd*", "doubts": ["Some of these results are doubtful; see the notes after them."], "sort": "scission of its Ru–Et-chd bond", "lengths_at_its_top_Å": {"Ru–C, parting": 2.86}, "bader_charge_of_the_gas's_atoms_at_its_end_e": -0.43, "reaction_energy_eV": {"r²SCAN+rVV10": -4.92, "rev-vdW-DF2": -4.2, "optB88-vdW": -4.24, "spread": "0.72 eV (15%)"}, "vibrations": "calculated", "log10_prefactor_per_second_at_250_C": 14.5, "notes_on_the_results": {"doubts": ["Its saddle is that of one stage of the reaction, and wasn't joined to the reactants and the product, so a higher one may lie on the way.", "On its path the molecule comes near its periodic image, so the values include that contact."]}}, "notes_on_the_results": {"doubts": ["The bound molecule comes within 2.3 Å of its periodic image, so its energy includes that contact.", "The bound molecule has a bond far longer than in the gas (Ru–C, by 91%), so it's only loosely called whole. Its binding, and the barriers that count from it, are those of a molecule that has already opened or partly come apart."]}}}, "inhibitor_on_the_clean_surfaces": {"Ru(0001)": {"cell": "1.01 nm², 64 atoms before the gas, 3×3 k-points and 510 eV", "whole_molecule": {"shortest_distances_Å": {"its C to the face's Ru": 2.15, "its N to the face's Ru": 2.21}, "its_most_stretched_bond": "C–C, by 4%", "bader_charge_of_the_bound_molecule_e": -0.29, "binding_energy_eV": {"r²SCAN+rVV10": -3.48, "rev-vdW-DF2": -3.03, "optB88-vdW": -2.75, "spread": "0.73 eV (21%)"}, "vibrations": "calculated", "desorption": {"log10_prefactor_per_second_at_250_C": 19.0, "log10_rate_constant_per_second": {"r²SCAN+rVV10": [-22.2, -14.3, -8.9], "rev-vdW-DF2": [-16.8, -10.0, -5.3], "optB88-vdW": [-13.5, -7.2, -3.0], "spread": [8.7, 7.1, 5.9]}}}, "fastest_reaction_by_r²SCAN+rVV10_at_250_C": {"equation": "aniline → NHPh* + H*, by N–H scission", "doubts": ["Some of these results are doubtful; see the notes after them."], "sort": "scission of its N–H bond", "lengths_at_its_top_Å": {"N–H, parting": 1.45}, "bader_charge_of_the_gas's_atoms_at_its_end_e": -1.01, "reaction_energy_eV": {"r²SCAN+rVV10": -3.47, "rev-vdW-DF2": -3.03, "optB88-vdW": -2.73, "spread": "0.74 eV (21%)"}, "vibrations": "calculated and estimated", "log10_prefactor_per_second_at_250_C": 13.3, "notes_on_the_results": {"doubts": ["By r²SCAN+rVV10 at 250 °C its H could return within a second, so its rate holds only if that H is carried off.", "Its reaction energy is that of a lower form of the product, to which no way was calculated."]}}, "other_reactions": [{"equation": "aniline → C₆H₆N* + H*, by C–H scission", "r²SCAN+rVV10": {"reaction_energy_eV": -3.14}}]}, "SiO₂": {"cell": "1.45 nm², 101 atoms before the gas, 1×1 k-points and 540 eV", "whole_molecule": {"shortest_distances_Å": {"its N to the face's H": 1.73}, "bader_charge_of_the_bound_molecule_e": 0.11, "binding_energy_eV": {"r²SCAN+rVV10": -1.13, "rev-vdW-DF2": -1.03, "optB88-vdW": -1.3, "HSE06-D3(BJ)": -1.16, "ωB97M-V": -1.17, "spread": "0.27 eV (24%)"}, "vibrations": "calculated", "desorption": {"log10_prefactor_per_second_at_250_C": 17.4, "log10_rate_constant_per_second": {"r²SCAN+rVV10": [5.1, 7.5, 9.0], "rev-vdW-DF2": [6.3, 8.5, 9.9], "optB88-vdW": [3.1, 5.8, 7.7], "HSE06-D3(BJ)": [4.7, 7.2, 8.8], "ωB97M-V": [4.7, 7.1, 8.7], "spread": [3.2, 2.7, 2.2]}}}, "fastest_reaction_by_r²SCAN+rVV10_at_250_C": {"equation": "OH* + aniline → NHPh* + H₂O", "doubts": ["Some of these results are doubtful; see the notes after them."], "sort": "condensation of its N–H with the face's O–H group", "lengths_at_its_top_Å": {"N–H, parting": 1.34, "O–H, parting": 1.34, "Si–N, forming": 1.85, "H–O, forming": 1.18}, "desorption_barrier_of_the_by_product_eV": {"r²SCAN+rVV10": 0.5, "rev-vdW-DF2": 0.38, "optB88-vdW": 0.46, "HSE06-D3(BJ)": 0.39, "ωB97M-V": 0.47, "spread": "0.12 eV (24%)"}, "vibrations": "calculated", "log10_prefactor_per_second_at_250_C": 11.8, "notes_on_the_results": {"doubts": ["An approximate top stands in for its transition state, so its rate is rough.", "Its top is a saddle that a separate search of ours found, and wasn't converged again here."]}}, "other_reactions": [{"equation": "aniline → NHPh* + H*, by N–H scission, opening one of the face's Si–O bonds", "r²SCAN+rVV10": {"reaction_energy_eV": -0.46}, "notes_on_the_results": {"doubts": ["At 250 °C its product mostly falls back."]}}]}}, "inhibitor_layers": {"Ru(0001)": {"form": "a layer of C₆H₆N from aniline, held by N–Ru and C–Ru bonds (aniline → C₆H₆N* + ½ H₂)", "molecules_in_the_cell": 3, "molecules_per_nm2": 1.9, "height_Å": 2.6, "bonds_to_the_face": {"N–Ru": {"for_each_molecule": 1.0, "mean_Å": 2.14}, "C–Ru": {"for_each_molecule": 4.7, "mean_Å": 2.28}}, "share_of_the_face_hidden_from_above": 0.74, "widest_opening_from_above_Å": 3.6, "widest_opening_with_one_missing_Å": 6.8, "energy_of_adding_the_first_eV": {"r²SCAN+rVV10": -2.85, "rev-vdW-DF2": -2.47, "optB88-vdW": -2.26, "spread": "0.59 eV (21%)"}, "loss_by_H₂": {"equation": "C₆H₆N* + H₂ → aniline + H*", "doubts": ["Some of these results are doubtful; see the notes after them."], "note": "In r²SCAN+rVV10 its top is crossed far faster than this, and the rate is set by the escape of what leaves.", "reaction_energy_with_the_by_product_adsorbed_eV": {"rev-vdW-DF2": -0.86, "optB88-vdW": -0.77}, "reaction_energy_with_the_by_product_in_the_gas_eV": {"r²SCAN+rVV10": 1.84, "rev-vdW-DF2": 1.58, "optB88-vdW": 1.45, "spread": "0.39 eV (21%)"}, "vibrations": "calculated", "log10_rate_per_molecule_per_second": {"r²SCAN+rVV10": [-14.5, -9.3, -6.3], "rev-vdW-DF2": [-10.7, -6.8, -4.2], "optB88-vdW": [-9.2, -5.6, -3.2], "spread": [5.3, 3.7, 3.1]}, "notes_on_the_results": {"doubts": ["The layer is crowded, in that its weakest molecule gains 0.5 eV less than a lone one in r²SCAN+rVV10. Any one molecule's loss can relieve that, so a fast loss may only thin the layer."]}}}, "SiO₂": {"form": "a layer of C₆H₆N from aniline, held by N–Si bonds, in place of some of the face's OH (aniline + OH* → C₆H₆N* + H₂O)", "molecules_in_the_cell": 5, "molecules_per_nm2": 3.4, "height_Å": 3.9, "bonds_to_the_face": {"N–Si": {"mean_Å": 1.7}}, "hydrogen_bonds": {"the face's O–H to its N": {"for_each_molecule": 0.2, "mean_Å": 1.78}, "its N–H to the face's O": {"for_each_molecule": 0.2, "mean_Å": 2.17}}, "share_of_the_face_hidden_from_above": 0.81, "widest_opening_from_above_Å": 3.2, "widest_opening_with_one_missing_Å": 4.3, "energy_of_adding_the_first_eV": {"r²SCAN+rVV10": 0.11, "rev-vdW-DF2": 0.12, "optB88-vdW": -0.07, "HSE06-D3(BJ)": -0.05, "ωB97M-V": 0.0, "spread": "0.19 eV (173%)"}, "notes_on_the_results": {"doubts": ["By r²SCAN+rVV10 this form wouldn't be taken up in 100 s at 100 Pa and then stay for a second, between 100 and 300 °C, so the layer may not form.", "At 200 °C, with the inhibitor at 100 Pa and what it gives off at 0.1 Pa, this layer's free energy is about 0.4 eV a cell above that of a layer of 1 molecule, by r²SCAN+rVV10 and a lone molecule's thermal terms. So it would fill only with more of the inhibitor, or less of that gas."]}}}, "precursor_on_a_full_layer": {"Ru(0001)": {"whole_molecule": {"shortest_distances_Å": {"its H to the face's Ru": 2.94}, "height_of_its_Ru_above_the_undisturbed_layer's_highest_heavy_atom_Å": 3.3, "bader_charge_of_the_bound_molecule_e": -0.03, "binding_energy_eV": {"r²SCAN+rVV10": -1.15, "rev-vdW-DF2": -0.94, "optB88-vdW": -1.25, "spread": "0.31 eV (27%)"}, "vibrations": "estimated", "desorption": {"log10_prefactor_per_second_at_250_C": 19.1, "log10_rate_constant_per_second": {"r²SCAN+rVV10": [6.7, 9.1, 10.7], "rev-vdW-DF2": [9.2, 11.1, 12.4], "optB88-vdW": [5.5, 8.1, 9.9], "spread": [3.7, 3.0, 2.5]}}}, "other_reactions": [{"equation": "Ru(PhEt)(Et-chd) → Ru(PhEt)* + Et-chd*", "doubts": ["Some of these results are doubtful; see the notes after them."], "r²SCAN+rVV10": {"reaction_energy_eV": -0.13}, "notes_on_the_results": {"doubts": ["Its saddle wasn't followed down to the reactants and the products.", "The search moved inhibitors by up to 3.2 Å across the face, and the energies include that. No barrier to those moves was calculated, so the layer may block more than this shows."]}}]}, "SiO₂": "It wasn't calculated, since this layer isn't shown to stay at any of these temperatures, by any of the methods."}, "precursor_on_a_layer_with_one_molecule_missing": {"Ru(0001)": {"whole_molecule": {"shortest_distances_Å": {"its Ru to the face's Ru": 2.4}, "height_of_its_Ru_above_the_undisturbed_layer's_highest_heavy_atom_Å": -0.4, "bader_charge_of_the_bound_molecule_e": -0.58, "binding_energy_eV": {"r²SCAN+rVV10": -3.04, "rev-vdW-DF2": -2.49, "optB88-vdW": -2.6, "spread": "0.55 eV (18%)"}, "vibrations": "estimated", "desorption": {"log10_prefactor_per_second_at_250_C": 18.2, "log10_rate_constant_per_second": {"r²SCAN+rVV10": [-17.5, -10.7, -6.0], "rev-vdW-DF2": [-10.9, -5.4, -1.6], "optB88-vdW": [-12.2, -6.3, -2.4], "spread": [6.6, 5.3, 4.4]}}}}, "SiO₂": "It wasn't calculated, since this layer isn't shown to stay at any of these temperatures, by any of the methods."}, "comparison": {"about": "These are calculated steps on ideal slabs, and no forecast of whether or where a film grows, even where the methods agree. A rule that we built on such steps called 22 of 50 published cases of selective deposition rightly (44%), where always saying “no selectivity” gets 25. What follows comes from the same states as the rates above. The precursor's uptake is how often an empty site gains it for at least a second. Where the bound molecule stays that long, every collision is assumed to count, less any that a calculated saddle before that state turns back. Otherwise it's the collisions times the chance of its likeliest reaction that leaves its central atom there. It has a range where a product can fall back or carry that atom off, or where the whole molecule, if it ignored its neighbours, would fill most sites but leaves within a second, as the further step that uses that state up takes a second or no time. Where r²SCAN+rVV10 has a by-product leave within that second, its calculated exit is the further step, and gives no range. By our own criterion the inhibitor stays where a lone molecule takes the layer's form within 100 s at 100 Pa, and then can't return to the gas within a second. A form that loses an H to a metal, or an acidic one to a bare metallic nitride's N or a metal's adsorbed O (whose hop to the metal is assumed), stays instead unless it's over 0.2 eV uphill in free energy, with that H adsorbed or gone as H₂ at 0.1 Pa, and always where we lack the H's energy. The layer is then taken to be complete, unless heat removes one of its molecules, or takes one over the top of a scission on a metal (other than a β hydrogen's), within a second, which may only thin it, and the precursor then has no rate. Nor has it where a form that wouldn't last crosses such a top, or loses one of two fragments other than H, sooner than it returns to the gas. Otherwise, where no form stays the surface is taken to be clean, though a few molecules may still break there, and where only another form does, whose layer wasn't calculated, the precursor has no rate. A layer is full by our own cut-off on what a further molecule gains, and a missing molecule's site is as it was before the inhibitor came. Further bonds, cross-links and reactions of a molecule's leftover ligands are left out, and only a few sorts of loss were searched. A form that has given off a by-product is assumed not to return, though on a hydroxylated oxide it might, by taking a neighbouring OH's proton.", "the_inhibitor's_fate": {"Ru(0001)": {"note": "These leave out its decomposition, which has no calculated rate.", "r²SCAN+rVV10": ["stays unless it decomposes", "stays unless it decomposes", "stays unless it decomposes"], "rev-vdW-DF2": ["stays unless it decomposes", "stays unless it decomposes", "stays unless it decomposes"], "optB88-vdW": ["stays unless it decomposes", "stays unless it decomposes", "stays unless it decomposes"]}, "SiO₂": {"r²SCAN+rVV10": ["reacts too slowly to stay", "reacts too slowly to stay", "reacts too slowly to stay"], "rev-vdW-DF2": ["reacts too slowly to stay", "reacts too slowly to stay", "reacts too slowly to stay"], "optB88-vdW": ["reacts too slowly to stay", "reacts too slowly to stay", "reacts too slowly to stay"], "HSE06-D3(BJ)": ["reacts too slowly to stay", "reacts too slowly to stay", "reacts too slowly to stay"], "ωB97M-V": ["reacts too slowly to stay", "reacts too slowly to stay", "reacts too slowly to stay"]}}, "log10_of_the_precursor's_uptake_on_Ru(0001)_over_that_on_SiO₂": {"without the inhibitor": {"r²SCAN+rVV10": ["0.0 to 4.4", "0.2 to 7.4", "0.9 to 8.5"], "rev-vdW-DF2": ["0.5 to 6.6", "1.4 to 9.2", "2.1 to 9.3"], "optB88-vdW": [0.9, "0.0 to 4.6", "0.0 to 5.8"], "spread": [5.7, 4.6, 3.5]}}, "at_250_C": {"the inhibitor": "By r²SCAN+rVV10, on Ru(0001) the inhibitor stays unless it decomposes, and on SiO₂ it reacts too slowly to stay. On Ru(0001) one more molecule would still lower the free energy, by about 0.2 eV, so a real layer may be denser, and may block better. On Ru(0001) no rate is given for the layer's loss by heat. On SiO₂ the inhibitor would react in about 10^4.9 s, so a longer dose or a slightly lower barrier would leave some of it. On SiO₂ the inhibitor's own barrier is rough, as its top is no saddle. The film's own surface is like Ru(0001), so in this model further doses of the inhibitor would fare on the film as they do there.", "without the inhibitor": "By r²SCAN+rVV10, on Ru(0001) the precursor binds by 3.4 eV and stays, and is assumed to be taken up at every collision, which is an upper limit, as any barrier on its way in is left out. On Ru(0001) its bound state already has a bond far longer than in the gas, and so is partly reacted. On SiO₂ the precursor is taken up by reacting (O–H* + Ru(PhEt)(Et-chd) → O–Ru(PhEt)(Et-chd·H)*), at very roughly 10^-3 s⁻¹, or at very roughly 10^4 s⁻¹ if that product, which can fall back, is used up at once. On SiO₂ the top is approximate, so the rate is rough. On SiO₂ part of that reaction's way has no calculated top, so the rate may be too high. On SiO₂ that reaction may have an easier way than the one that is given, so the rate may be too low. Its calculated uptake is left undecided between the two by r²SCAN+rVV10 and optB88-vdW, but at least tenfold faster on Ru(0001) by rev-vdW-DF2."}}, "run_times": {"about": "Measured hours of all the calculations that this pair draws on, most of which other records share. A card is a GPU.", "programs": ["dft", "dft", "PET-MAD-S 1.6.0", "simple-dftd3 1.7"], "r²SCAN+rVV10": {"core_hours": 1774.33, "card_hours": 0.61}, "rev-vdW-DF2": {"core_hours": 183.47}, "optB88-vdW": {"core_hours": 168.03}, "HSE06-D3(BJ)": {"core_hours": 2.65, "card_hours": 0.22}, "ωB97M-V": {"core_hours": 6.77, "card_hours": 0.53}, "searches, and other runs": {"core_hours": 637.75, "card_hours": 0.33}}}